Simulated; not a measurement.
{"formula": "BaSrTi2O6", "space_group": "P4/mmm", "property": "elastic stiffness", "method": {"name": "r²SCAN, from the stresses under small strains with the atoms relaxed, at 0 K", "program": "dft", "known_error": "In our tests of r²SCAN on semiconductors and insulators without moments, the bulk modulus was typically 6% from the measured one (167 crystals), and the shear modulus 4%, mostly too high (57)."}, "notes": ["The remaining notes are on the crystal's structure and ground state.", "The gap in r²SCAN is typically 20 to 30% too narrow, by our tests."], "caution": "Some of these results are doubtful; see the notes after them.", "values": {"bulk_modulus_GPa": null, "shear_modulus_GPa": null, "young_modulus_GPa": null, "poisson_ratio": null, "elastically_stable": null, "elastic_constants_GPa": null, "density_g_per_cm3": 5.61}, "structure": {"cell": {"a": 3.951, "c": 7.899}, "sites": [["Ba", "1a", 0, 0, 0], ["Sr", "1b", 0, 0, 0.5], ["Ti", "2h", 0.5, 0.5, 0.2551], ["O", "1c", 0.5, 0.5, 0], ["O", "1d", 0.5, 0.5, 0.5], ["O", "4i", 0, 0.5, 0.2583]], "relaxed_in": "r²SCAN", "starting_structure": "a calculated one from the Alexandria database"}, "ground_state": {"method": "r²SCAN", "program": "dft", "energy_above_hull_meV_per_atom": 5, "magnetic_order": "none"}, "notes_on_the_results": {"notes": ["Two cells with opposite strains lie on average 0.37 meV per atom lower than they would if their stress were linear in the strain, so the stresses give no reliable elastic constants. That happens where the structure is a shallow saddle at 0 K, so that a small strain of either sign tips its atoms off their places.", "A linear fit to the stresses all the same gives, in GPa, C₁₁ = 326, C₁₂ = 106, C₁₃ = 110, C₃₃ = 331, C₄₄ = 107, C₆₆ = 128 (atoms relaxed under strains of about 1%, x along a and y in the plane of a and b). Hill's mean of those gives a bulk modulus of 182 GPa and a shear modulus of 112 GPa. These numbers may be far off, and don't count as results."]}, "run_times": {"this_property": ["r²SCAN relaxation in a fixed cell for the elastic constants, 2 runs (10 atoms, 144 k-points, 7 steps): 13 to 14 s each on 16 vCPUs (AMD EPYC).", "r²SCAN relaxation in a fixed cell for the elastic constants, 3 runs (10 atoms, 144 k-points, 3 steps): 10 to 16 s each on 4 vCPUs (AMD EPYC), summing to 39 s.", "Together these used 9.8 vCPU-minutes."]}}